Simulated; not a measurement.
{"property": "adsorption energy", "adsorbate": "WOCl4", "adsorbate_name": "tetrachlorooxotungsten", "adsorbate_formula": "Cl4OW", "surface": "TiN(111), with a full layer of NH in the places of the next N", "series": ["Adsorption of compounds of W on TiN(111), with a full layer of NH in the places of the next N, changing the ligands"], "definition": "The energy of the slab with one adsorbate, less those of the relaxed clean slab and the free adsorbate, so that a negative one means binding. It has no zero-point, thermal or spin–orbit term.", "method": "Plane-wave PAW DFT, with a dipole correction and Gaussian smearing of 0.2 eV, extrapolated to none. r²SCAN+rVV10 relaxed the slabs at a cutoff of 570 eV with a shifted 2×2 mesh, and their energies are single points with a shifted 3×3 mesh. rev-vdW-DF2 and vdW-DF2 each relaxed the lowest structure and its references again, with no search of its own (so a looser form may be lower in it) and with the slab scaled to its own lattice, at 510 eV (570 for vdW-DF2). The free adsorbate is in a box, at Γ with 0.01 eV of smearing. The DFT code's cutoffs are the middle of a smooth edge, and its single points have its search for lower electronic states. Its runs with the adsorbate are spin-polarised, with a free moment.", "slab": "The slab was cut from the bulk crystal, with 7 atomic layers, of which 4 are Ti. The lowest 3 are held at the bulk's places. A held layer of O covers its back. Its cell has 48 Ti, 48 N, 12 H and 12 O, and one adsorbate on one side, which is 1.08 per nm².", "search": "The learned potential PET-MAD with D3 and another learned potential proposed poses from 208 starts and 48 further moves. DFT took a few steps in 10 trials, and went on to relax 3. The search was for the whole molecule, and didn't look for its reactions, whose products may lie much lower. Starts were put in contact, so a barrier may lie between the gas and a structure here.", "known_errors": "This sort of face wasn't checked against measurements. On others r²SCAN+rVV10 mostly bound small adsorbates too strongly, with mean errors of 23% for atoms, radicals and CO on bare metals, 31% for other molecules there and 41% on bare conducting compounds. Against the RPA on its own structures, on Cu, Ru, Mo and TiN, r²SCAN+rVV10 bound molecules more strongly by 0.42 eV on average (44%, in 38 cases), and atoms and radicals by 0.45 eV (12%, in 17). rev-vdW-DF2 did so by 21% and 13%. In 70 random cases, two searches that were at least as thorough as this one differed by over 0.05 eV in five (by up to 1.2 eV, or about 50%), and in a sixth only one of them found a minimum with the molecule whole. So a lower structure is missed in a few per cent or more. In 25 cases, 1.3 to 2 times the area moved the energy by 0.02 eV on average (1%), and 0.19 at most. On ten metallic faces two more held layers moved CO's and O's energies by 0.06 eV on average (2%), and by 0.13 at most.", "notes": ["The full, ordered layer is an idealised ending."], "adsorption_energy_eV": {"r²SCAN+rVV10": -2.17, "rev-vdW-DF2": -1.73, "vdW-DF2": -1.83}, "log10_of_the_desorption_rate_per_s": {"about": "Only an estimate, which takes the binding energy for the barrier. Its prefactor of 1e16 per second is assumed, and could be off by two or three powers of ten. Each 0.1 eV of error in the energy is about another, and r²SCAN+rVV10 mostly binds too strongly, so the true rate is probably higher, and may lie outside the range. A reaction may come first.", "150 °C": {"r²SCAN+rVV10": -10, "range_over_the_functionals": [-10, -5]}, "300 °C": {"r²SCAN+rVV10": -3, "range_over_the_functionals": [-3, 1]}}, "in_r²SCAN+rVV10": {"geometry": {"about": "A bond here is a distance within 0.4 Å of the sum of two covalent radii, or 0.3 Å with H.", "binding": "No atom of it is within bonding distance of the surface. It accepts 5 hydrogen bonds.", "hydrogen_bonds_ang": [{"surface N–H···Cl": 2.47}, {"surface N–H···Cl": 2.51}, {"surface N–H···Cl": 2.55}, {"surface N–H···Cl": 2.56}, {"surface N–H···Cl": 2.6}], "height_of_its_lowest_Cl_over_the_outermost_N_ang": 3.04, "its_most_changed_bonds_free_and_adsorbed_ang": {"W–Cl": [[2.286, 2.361], [2.286, 2.36], [2.286, 2.359], [2.286, 2.359]], "W–O": [[1.672, 1.668]]}, "largest_move_in_the_slab_but_for_H_ang": {"N": 0.03}, "shortest_distance_to_its_periodic_images_ang": 5.88}, "parts_of_the_energy_eV": {"straining_the_slab": 0.11, "straining_the_adsorbate": 0.22, "between_its_periodic_images_without_the_slab": -0.01, "joining_the_two_in_those_shapes": -2.49}, "rVV10's_term_within_the_whole_eV": -0.48, "bader_charges_e": {"net_on_the_adsorbate's_atoms": -0.84, "at_its_closest_bonds_before_and_after": {"surface H (which had bonds to 1 N)": [0.35, 0.42], "adsorbate Cl (which had bonds to 1 W)": [-0.47, -0.6]}}, "dipole_of_the_free_adsorbate_debye": 0.61, "work_function_clean_and_covered_eV": [2.49, 5.66], "moments_muB": {"free_adsorbate": 0.0, "clean_slab": 0.0, "slab_with_the_adsorbate": 0.99, "of_which_on_the_adsorbate_by_hirshfeld": 0.98}, "vibrations": {"about": "Harmonic and unscaled. The slab is fixed. Modes against the surface are rough, and those under 100 cm⁻¹ aren't listed.", "free_per_cm": [1059, 404, 388, 385, 325, 263, 263, 227, 160, 157, 157], "adsorbed_per_cm": [1067, 344, 330, 329, 289, 232, 230, 183, 157, 153, 152], "change_of_zero_point_energy_on_adsorption_eV": 0.0}, "other_relaxed_structures": [{"binding": "No atom of it is within bonding distance of the surface. It accepts 4 hydrogen bonds.", "spin": "Unlike the main structure, this one was calculated without spin, and wasn't tested for a magnetic state."}, {"binding": "No atom of it is within bonding distance of the surface. It accepts 1 hydrogen bond.", "spin": "Unlike the main structure, this one was calculated without spin, and wasn't tested for a magnetic state."}], "structure": {"about": "In Å, from the slab's nearest atom, with z along the outward normal.", "cell_ang": [[10.347, 0.0, 0.0], [-5.174, 8.961, 0.0], [0.0, 0.0, 31.0]], "adsorbate": ["W 1.32 -0.85 2.70", "O 1.32 -0.85 4.37", "Cl -0.78 -1.70 2.04", "Cl 3.42 0.01 2.05", "Cl 2.17 -2.95 2.06", "Cl 0.47 1.26 2.08"], "nearest_atoms_of_the_slab": ["H 0.00 0.00 0.00", "H 2.75 -1.64 0.00", "H 2.65 1.34 0.01", "H 0.08 -3.02 0.02", "H 2.64 -4.48 0.01", "H 0.11 2.82 0.02", "H -2.42 -1.55 0.02", "H 5.17 -0.10 0.02", "N 0.08 -0.08 -1.01", "N 2.67 -1.57 -1.01", "N 0.08 -3.07 -1.00", "N 2.67 1.42 -1.01", "N 2.67 -4.56 -1.00", "N -2.50 -1.57 -1.00", "N 0.08 2.91 -1.00", "N 5.25 -0.08 -0.99", "H -2.47 1.38 0.03", "H 5.20 -3.07 0.02"]}}, "as_the_other_functionals_relaxed_it": {"rev-vdW-DF2": {"lattice_longer_by_percent": 0.1, "binding": "No atom of it is within bonding distance of the surface. It accepts 4 hydrogen bonds.", "distance_from_its_W_to_H_ang": 3.1}, "vdW-DF2": {"lattice_longer_by_percent": 2.5, "binding": "No atom of it is within bonding distance of the surface. It accepts 2 hydrogen bonds.", "distance_from_its_W_to_H_ang": 3.2}}, "orbital_levels_from_the_vacuum_eV": {"about": "An empty level within 1.2 eV of the vacuum is left out.", "r²SCAN+rVV10": {"free_adsorbate": {"highest_filled": -7.93, "lowest_empty": -5.57}}}, "runs_below": "They are those on the slab with its adsorbate, and any that ran out of memory. The references' had like inputs, and are left out with their warnings. The first steps were stopped after six on purpose, which the DFT code can call a failure.", "run_times": ["relaxations with a learned potential, and not DFT (126 atoms): 23 s on one shared H100.", "search for poses with the learned potential PET-MAD-S 1.6.0 and D3 (126 atoms): 1,199 s on 16 vCPUs (AMD EPYC).", "r²SCAN+rVV10 first steps from several poses in the DFT code, 3 runs (126 atoms): 461 to 1,481 s each on 8 vCPUs (AMD EPYC, Intel Xeon).", "r²SCAN+rVV10 relaxation, 3 runs (126 atoms): 96 to 1,202 s each on 8 vCPUs (AMD EPYC, Intel Xeon).", "r²SCAN+rVV10 forces at displaced structures, for vibrations, in the DFT code (126 atoms): 8,296 s on 8 vCPUs (Intel Xeon).", "r²SCAN+rVV10 single point (126 atoms): 4,189 s on 16 vCPUs (Intel Xeon).", "run in the DFT code that needed more memory: 699 s on 16 vCPUs (AMD EPYC).", "r²SCAN+rVV10 single point (126 atoms): 1,342 s on 32 vCPUs (Intel Xeon).", "r²SCAN+rVV10 single point, 2 runs (126 atoms): 1,662 to 1,749 s each on 8 vCPUs (Intel Xeon).", "run in the DFT code that needed more memory, 3 runs: 258 to 2,835 s each on 8 vCPUs (AMD EPYC, Intel Xeon).", "rev-vdW-DF2 relaxation (126 atoms): 1,185 s on 8 vCPUs (AMD EPYC).", "rev-vdW-DF2 single point (126 atoms): 452 s on 16 vCPUs (AMD EPYC).", "vdW-DF2 relaxation (126 atoms): 953 s on 16 vCPUs (Intel Xeon).", "vdW-DF2 single point (126 atoms): 476 s on 16 vCPUs (AMD EPYC).", "r²SCAN+rVV10 forces at displaced structures, for vibrations, in the DFT code (126 atoms): 3,343 s on 16 vCPUs (Intel Xeon)."]}